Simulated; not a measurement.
{"formula": "Ag5Au3S4", "space_group": "P1", "property": "orbital make-up of the electronic states", "method": {"name": "r²SCAN, with Löwdin's projections of the states", "program": "our DFT code", "known_error": "In our tests on 61 crystals, our DFT code and VASP agreed within 0.05 eV on a centre and 1 point on a share nine times in ten, but another choice of orbitals often changes a share by 10 to 60% of itself, and typically moves a centre by 0.1 eV, or by 0.3 for an early metal's d and 0.7 for a metal's p."}, "notes": ["Our DFT code projects the states on free atoms' orbitals, made orthogonal by Löwdin's method, and our own script averages over energy, so counts and shares are approximate.", "A shell's centre is the mean energy of the middle 80% of its filled states, over all its element's atoms, and its marks are the means around their 10% and 90% points. Its count includes its share of the bonds, so a formally empty shell has one too.", "Energies are from the valence-band top, and states are counted down to −12 eV, or −17 for S 3p. A shell may have gaps between its marks, so its centre is a mean and needn't be a level. Weight in a distant band can pull a mark far out, and the centre too.", "The shares of the highest filled and the lowest empty state are means over any states that are degenerate with them. Those within 0.3 eV can differ, since a flatter band nearby can outweigh that state.", "These states are calculated without spin–orbit coupling, which would split Au 5d.", "The remaining notes are on the crystal's structure and ground state.", "r²SCAN puts Cu's and Ag's filled d levels too high, so such a compound's gap is typically 0.6 to 1.1 eV too narrow, and can close."], "caution": "Some of these results are doubtful; see the notes after them.", "values": {"filled_shells": {"Ag 4d": {"electrons_per_atom": 9.8, "centre_eV": -3.8, "lower_mark_eV": -5.2, "upper_mark_eV": -2.3}, "Au 5d": {"electrons_per_atom": 9.5, "centre_eV": -3.82, "lower_mark_eV": -5.8, "upper_mark_eV": -2.1}, "S 3p": {"electrons_per_atom": 4.8, "centre_eV": -3.61, "lower_mark_eV": -6.4, "upper_mark_eV": -0.8}}, "shares_within_0.3_eV_of_the_valence_band_top_percent": {"S 3p": 53, "Ag 4d": 21, "Au 5d": 15, "the rest": 10}, "shares_within_0.3_eV_of_the_conduction_band_bottom_percent": {"S 3p": 20, "Au 5d": 12, "Ag 4d": 6, "the rest": 62}, "shares_of_the_highest_filled_state_percent": {"S 3p": 57, "Ag 4d": 21, "Au 5d": 15, "the rest": 7}, "shares_of_the_lowest_empty_state_percent": {"S 3p": 15, "Au 5d": 13, "Ag 4d": 6, "the rest": 66}}, "structure": {"cell": {"a": 4.853, "b": 5.395, "c": 10.101, "alpha": 93.04, "beta": 107.06, "gamma": 93.33}, "sites": [["Ag", "1a", 0, 0, 0], ["Ag", "1a", 0.1935, 0.257, 0.6865], ["Ag", "1a", 0.4726, 0.3396, 0.3743], ["Ag", "1a", 0.6096, -0.0032, 0.1691], ["Ag", "1a", 0.731, 0.4851, 0.0319], ["Au", "1a", 0.163, 0.7879, 0.2746], ["Au", "1a", 0.5572, 0.7282, 0.7748], ["Au", "1a", 0.8606, 0.765, 0.5306], ["S", "1a", 0.2845, 0.4856, 0.1308], ["S", "1a", 0.4328, 0.046, 0.9049], ["S", "1a", 0.7073, 0.4352, 0.639], ["S", "1a", 0.989, 0.0786, 0.4055]], "relaxed_in": "r²SCAN", "starting_structure": "a calculated one from the Alexandria database"}, "ground_state": {"method": "r²SCAN", "program": "our DFT code", "energy_above_hull_meV_per_atom": 28, "magnetic_order": "none"}, "notes_on_the_results": {"notes": ["The rest of the states lies in shells that aren't named, such as most elements' outer s, or in no orbital, as between the atoms. At the conduction-band bottom it is so large that the named shells are a poor description. Most metals' empty p shells aren't projected on, so their neighbours' counts and shares take in part of that weight.", "The remaining notes are on the crystal's structure and ground state.", "The crystal's relaxation moved far from the starting structure."]}, "run_times": {"this_property": ["Our DFT code, r²SCAN single point with density of states (12 atoms, 108 k-points, 792-point k-mesh for the density of states): 89 s on 16 vCPUs (AMD EPYC)."]}}